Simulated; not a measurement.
{"series": "Wet etching by acetic acid, with 3 further water molecules: Si–OSi(OH)₃, with OH or CH₃ on the centre", "what_changes": "the number of CH₃ groups on the centre", "about": "These values are gathered from the members' own records, and the series may have further members that aren't given here. A pair of members is compared in the methods that have both. The methods disagree on it if two put it in opposite orders, each by more than any stated margin, and it's otherwise too close to tell if one is within that margin. Signs are counted likewise. A percentage is null where the mean size is within the margin. Agreement between methods doesn't show that they're right.", "quantities": [{"quantity": "the free-energy barrier at 25 °C, in kJ/mol, as the largest rise from the separate reactants, their complex or an intermediate", "methods_and_checks": ["Each cluster is a free molecule, whose name gives the bond that breaks after a dash, or as atoms 1 and 2 of its SMILES, and one step's rate isn't a film's etch rate. The functionals' values are def2-TZVPD single points by PySCF 2.15.1, in SMD water unless another continuum is named, on B3LYP-D4's structures, which a learned potential proposed, and with B3LYP-D4's vibrations. Any CCSD(T) is Psi4 1.11's DLPNO, with MP2's correction to the basis limit and ωB97M-V's solvation. The separate reactants are the cluster alone, and the etchant with its waters, each at 1 mol/L but for water, which is pure. Every method's barrier is along the path whose top is the lowest found by ωB97M-V, though it may start from a minimum beside that path, and every method's highest free energy is on that same path, which needn't be the lowest by the other methods. These calculations missed their check against measurements. ωB97M-V's barriers are 13 kJ/mol (17%) off on average for molecules in water, and order 49 of 53 clearly different pairs rightly, but its differences are about as far off as the measured ones are large. Against films' etch rates it's 27 kJ/mol (30%) off for Si, Ge and their compounds, and 44 (54%) too low for metals' oxides. It orders only 24 of 35 clear pairs of films rightly, and wrongly makes nitride faster than silica in dilute HF, and Ge slower than Si in H₂O₂."], "members": [{"member": "Si(OH)₃–OSi(OH)₃", "note": "Associative.", "ωB97M-V": 72.8, "PBE0-D3(BJ)": 73.2, "r²SCAN-D4": 68.8, "LC-ωPBE-D3(BJ)": 77.2, "ωB97M-V in C-PCM": 71.6}, {"member": "Si(CH₃)₃–OSi(OH)₃", "note": "Associative.", "ωB97M-V": 117.5, "PBE0-D3(BJ)": 121.5, "r²SCAN-D4": 115.4, "LC-ωPBE-D3(BJ)": 122.2, "ωB97M-V in C-PCM": 140.2}], "agreement": {"margin": 4.0, "all methods": {"on_each_member's_sign": {"agree": 2, "disagree": 0}, "on_each_pair's_order": {"agree": 1, "disagree": 0}}, "PBE0-D3(BJ) against ωB97M-V": {"on_each_member's_sign": {"agree": 2, "disagree": 0}, "on_each_pair's_order": {"agree": 1, "disagree": 0}, "mean_difference": 2.2, "mean_absolute_difference_as_percent_of_the_mean_size": 2.3, "mean_absolute_difference_in_changes_between_members_as_percent_of_their_mean_size": 8.1}, "r²SCAN-D4 against ωB97M-V": {"on_each_member's_sign": {"agree": 2, "disagree": 0}, "on_each_pair's_order": {"agree": 1, "disagree": 0}, "mean_difference": -3.05, "mean_absolute_difference_as_percent_of_the_mean_size": 3.2, "mean_absolute_difference_in_changes_between_members_as_percent_of_their_mean_size": 4.3}, "LC-ωPBE-D3(BJ) against ωB97M-V": {"on_each_member's_sign": {"agree": 2, "disagree": 0}, "on_each_pair's_order": {"agree": 1, "disagree": 0}, "mean_difference": 4.55, "mean_absolute_difference_as_percent_of_the_mean_size": 4.8, "mean_absolute_difference_in_changes_between_members_as_percent_of_their_mean_size": 0.7}, "ωB97M-V in C-PCM against ωB97M-V": {"on_each_member's_sign": {"agree": 2, "disagree": 0}, "on_each_pair's_order": {"agree": 1, "disagree": 0}, "mean_difference": 10.7, "mean_absolute_difference_as_percent_of_the_mean_size": 12.6, "mean_absolute_difference_in_changes_between_members_as_percent_of_their_mean_size": 53.5}}}, {"quantity": "the path's highest free energy above the separate reactants at 25 °C, in kJ/mol", "methods_and_checks": ["Each cluster is a free molecule, whose name gives the bond that breaks after a dash, or as atoms 1 and 2 of its SMILES, and one step's rate isn't a film's etch rate. The functionals' values are def2-TZVPD single points by PySCF 2.15.1, in SMD water unless another continuum is named, on B3LYP-D4's structures, which a learned potential proposed, and with B3LYP-D4's vibrations. Any CCSD(T) is Psi4 1.11's DLPNO, with MP2's correction to the basis limit and ωB97M-V's solvation. The separate reactants are the cluster alone, and the etchant with its waters, each at 1 mol/L but for water, which is pure. Every method's barrier is along the path whose top is the lowest found by ωB97M-V, though it may start from a minimum beside that path, and every method's highest free energy is on that same path, which needn't be the lowest by the other methods. These calculations missed their check against measurements. ωB97M-V's barriers are 13 kJ/mol (17%) off on average for molecules in water, and order 49 of 53 clearly different pairs rightly, but its differences are about as far off as the measured ones are large. Against films' etch rates it's 27 kJ/mol (30%) off for Si, Ge and their compounds, and 44 (54%) too low for metals' oxides. It orders only 24 of 35 clear pairs of films rightly, and wrongly makes nitride faster than silica in dilute HF, and Ge slower than Si in H₂O₂."], "members": [{"member": "Si(OH)₃–OSi(OH)₃", "ωB97M-V": 72.8, "PBE0-D3(BJ)": 72.6, "r²SCAN-D4": 68.5, "LC-ωPBE-D3(BJ)": 77.2, "ωB97M-V in C-PCM": 71.6}, {"member": "Si(CH₃)₃–OSi(OH)₃", "ωB97M-V": 117.5, "PBE0-D3(BJ)": 121.5, "r²SCAN-D4": 115.4, "LC-ωPBE-D3(BJ)": 122.2, "ωB97M-V in C-PCM": 140.2}], "agreement": {"margin": 4.0, "all methods": {"on_each_member's_sign": {"agree": 2, "disagree": 0}, "on_each_pair's_order": {"agree": 1, "disagree": 0}}, "PBE0-D3(BJ) against ωB97M-V": {"on_each_member's_sign": {"agree": 2, "disagree": 0}, "on_each_pair's_order": {"agree": 1, "disagree": 0}, "mean_difference": 1.9, "mean_absolute_difference_as_percent_of_the_mean_size": 2.2, "mean_absolute_difference_in_changes_between_members_as_percent_of_their_mean_size": 9.4}, "r²SCAN-D4 against ωB97M-V": {"on_each_member's_sign": {"agree": 2, "disagree": 0}, "on_each_pair's_order": {"agree": 1, "disagree": 0}, "mean_difference": -3.2, "mean_absolute_difference_as_percent_of_the_mean_size": 3.4, "mean_absolute_difference_in_changes_between_members_as_percent_of_their_mean_size": 4.9}, "LC-ωPBE-D3(BJ) against ωB97M-V": {"on_each_member's_sign": {"agree": 2, "disagree": 0}, "on_each_pair's_order": {"agree": 1, "disagree": 0}, "mean_difference": 4.55, "mean_absolute_difference_as_percent_of_the_mean_size": 4.8, "mean_absolute_difference_in_changes_between_members_as_percent_of_their_mean_size": 0.7}, "ωB97M-V in C-PCM against ωB97M-V": {"on_each_member's_sign": {"agree": 2, "disagree": 0}, "on_each_pair's_order": {"agree": 1, "disagree": 0}, "mean_difference": 10.7, "mean_absolute_difference_as_percent_of_the_mean_size": 12.6, "mean_absolute_difference_in_changes_between_members_as_percent_of_their_mean_size": 53.5}}}, {"quantity": "the free energy of the whole reaction with the neutral reagent, between separate molecules with no explicit water at 25 °C, in kJ/mol", "methods_and_checks": ["Each cluster is a free molecule, whose name gives the bond that breaks after a dash, or as atoms 1 and 2 of its SMILES, and one step's rate isn't a film's etch rate. The functionals' values are def2-TZVPD single points by PySCF 2.15.1, in SMD water unless another continuum is named, on B3LYP-D4's structures, which a learned potential proposed, and with B3LYP-D4's vibrations. Any CCSD(T) is Psi4 1.11's DLPNO, with MP2's correction to the basis limit and ωB97M-V's solvation. The separate reactants are the cluster alone, and the etchant with its waters, each at 1 mol/L but for water, which is pure.", "Against eight measured equilibria, ωB97M-V's net reactions are 28 kJ/mol (109%) too favourable for the four in which HF replaces a borate's OH, and 6 (47%) off on average for the rest."], "members": [{"member": "Si(OH)₃–OSi(OH)₃", "ωB97M-V": 23.3, "PBE0-D3(BJ)": 25.1, "r²SCAN-D4": 23.9, "LC-ωPBE-D3(BJ)": 25.9, "CCSD(T)": 24.3, "ωB97M-V in C-PCM": 24.3}, {"member": "Si(CH₃)₃–OSi(OH)₃", "ωB97M-V": 16.6, "PBE0-D3(BJ)": 18.1, "r²SCAN-D4": 17.2, "LC-ωPBE-D3(BJ)": 19.0, "CCSD(T)": 17.1, "ωB97M-V in C-PCM": 18.7}], "agreement": {"margin": 4.0, "all methods": {"on_each_member's_sign": {"agree": 2, "disagree": 0}, "on_each_pair's_order": {"agree": 1, "disagree": 0}}, "PBE0-D3(BJ) against ωB97M-V": {"on_each_member's_sign": {"agree": 2, "disagree": 0}, "on_each_pair's_order": {"agree": 1, "disagree": 0}, "mean_difference": 1.65, "mean_absolute_difference_as_percent_of_the_mean_size": 8.3, "mean_absolute_difference_in_changes_between_members_as_percent_of_their_mean_size": 4.5}, "r²SCAN-D4 against ωB97M-V": {"on_each_member's_sign": {"agree": 2, "disagree": 0}, "on_each_pair's_order": {"agree": 1, "disagree": 0}, "mean_difference": 0.6, "mean_absolute_difference_as_percent_of_the_mean_size": 3.0, "mean_absolute_difference_in_changes_between_members_as_percent_of_their_mean_size": 0.0}, "LC-ωPBE-D3(BJ) against ωB97M-V": {"on_each_member's_sign": {"agree": 2, "disagree": 0}, "on_each_pair's_order": {"agree": 1, "disagree": 0}, "mean_difference": 2.5, "mean_absolute_difference_as_percent_of_the_mean_size": 12.5, "mean_absolute_difference_in_changes_between_members_as_percent_of_their_mean_size": 3.0}, "CCSD(T) against ωB97M-V": {"on_each_member's_sign": {"agree": 2, "disagree": 0}, "on_each_pair's_order": {"agree": 1, "disagree": 0}, "mean_difference": 0.75, "mean_absolute_difference_as_percent_of_the_mean_size": 3.8, "mean_absolute_difference_in_changes_between_members_as_percent_of_their_mean_size": 7.5}, "ωB97M-V in C-PCM against ωB97M-V": {"on_each_member's_sign": {"agree": 2, "disagree": 0}, "on_each_pair's_order": {"agree": 1, "disagree": 0}, "mean_difference": 1.55, "mean_absolute_difference_as_percent_of_the_mean_size": 7.8, "mean_absolute_difference_in_changes_between_members_as_percent_of_their_mean_size": 16.4}}}]}